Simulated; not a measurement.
{"formula": "SiP2O7", "space_group": "P2_1/c", "property": "refractive index and optical absorption", "method": {"name": "r²SCAN by independent particles, moved to HSE06's gap, without excitons, local fields, phonons or spin–orbit coupling", "program": "dft", "known_error": "In our tests on 54 crystals with direct gaps over 1.2 eV, it missed the refractive index measured below the gap by 3% on average, while Abbe numbers were about a quarter too high, and absorption near the edge was often only half the measured."}, "notes": ["The onsets share the error of HSE06's gap. In our tests on 19 crystals other than halides to which it gave over 6 eV, HSE06 missed the measured gap, mostly an edge of absorption, by 0.65 eV on average, and was usually too narrow.", "The remaining notes are on the crystal's structure and ground state.", "The gap in r²SCAN is typically 20 to 30% too narrow, by our tests."], "values": {"refractive_index_at_long_wavelengths": 1.59, "electronic_permittivity": 2.54, "refractive_index_at_589_nm": 1.6, "refractive_index_at_589_nm_by_polarisation": {"along b": 1.59, "along c": 1.6, "along a": 1.61}, "birefringence_at_long_wavelengths": 0.014, "birefringence_at_589_nm": 0.014, "abbe_number": 96, "onset_of_direct_absorption_at_1_per_μm_eV": 9.17, "onset_above_band_gap_eV": 0.92, "onset_of_direct_absorption_at_10_per_μm_eV": 9.97, "direct_absorption_at_589_nm_per_μm": 0, "efficiency_of_an_ideal_solar_cell_0.5_μm_thick_by_direct_absorption_percent": 0.0}, "structure": {"cell": {"a": 4.743, "b": 6.336, "c": 14.761, "beta": 90.08}, "sites": [["Si", "4e", 0.2501, 0.0827, 0.1352], ["P", "4e", 0.2544, 0.1912, 0.9274], ["P", "4e", 0.2616, 0.6057, 0.8316], ["O", "4e", 0.048, 0.7415, 0.3685], ["O", "4e", 0.0506, 0.634, 0.5913], ["O", "4e", 0.1631, 0.0071, 0.2472], ["O", "4e", 0.2879, 0.0634, 0.4107], ["O", "4e", 0.339, 0.1678, 0.0253], ["O", "4e", 0.4509, 0.2049, 0.6796], ["O", "4e", 0.4552, 0.0821, 0.863]], "relaxed_in": "r²SCAN", "starting_structure": "a measured one from the Crystallography Open Database"}, "ground_state": {"method": "r²SCAN", "program": "dft", "energy_above_hull_meV_per_atom": 0, "magnetic_order": "none"}, "notes_on_the_results": {"notes": ["Every transition is moved up by 1.24 eV, which makes the least direct gap 8.46 eV, as in HSE06. The band gap in HSE06 is 8.25 eV, and without phonons nothing is absorbed between the two.", "The transition across r²SCAN's least direct gap, at Γ, is weak: its Kane energy 2|p|²/m is 0.04 eV, as a mean over polarisations. That is summed over the 2 transitions within about 0.03 eV of the lowest. The first transition at that point whose mean Kane energy is 1 eV or more lies 0.78 eV higher.", "Direct absorption that is under 1 per μm, but can still matter in a thick piece, begins at the least direct gap of 8.46 eV.", "Some polarisation reaches 1 per μm at 8.98 eV, and at 9.26 eV all of them do, a spread of 0.29 eV. The first polarisation lies at 5° from a and the last nearly perpendicular to the ab plane, 89° apart.", "Up to 15 eV, the mean ε₂, smoothed, has a peak of 3.2 at 11.7 eV."]}, "run_times": {"this_property": ["HSE06 single point with band energies (40 atoms, 18 k-points, bands at 7 k-points): 50 s on 16 vCPUs (AMD EPYC).", "r²SCAN single point with independent-particle optics, 2 runs (40 atoms, 40 k-points): 16 s (1 k-point for the optics, 79 empty bands) and 3.5 min (117 empty bands) on 16 vCPUs (AMD EPYC).", "Together these used 74 vCPU-minutes."]}}